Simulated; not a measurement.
{"formula": "KNaSi2O5", "space_group": "P2_1/c", "property": "elastic stiffness", "method": {"name": "r²SCAN, from the stresses under strains of about 1% with the atoms relaxed, at 0 K", "program": "dft", "known_error": "In our tests of r²SCAN on semiconductors and insulators without moments, the bulk modulus was typically 6% from the measured one (167 crystals), and the shear modulus 4%, mostly too high (57)."}, "notes": ["The constants are the independent ones, in Voigt's notation, with x along a and y in the plane of a and b.", "The first three moduli are a polycrystal's, as Hill's means of Reuss's and Voigt's bounds, and they give the sound speeds and the Debye temperature. The hydrostatic bulk modulus is a single crystal's, in the limit of zero pressure. The minimum conductivity is Cahill's estimate of what vibrations alone would carry in the same solid fully disordered, at high temperature, and isn't the crystal's.", "An elastically stable crystal can still have unstable vibrations.", "The remaining notes are on the crystal's structure and ground state.", "The gap in r²SCAN is typically 20 to 30% too narrow, by our tests."], "values": {"bulk_modulus_GPa": 45.3, "shear_modulus_GPa": 27.8, "young_modulus_GPa": 69.2, "poisson_ratio": 0.25, "elastically_stable": true, "elastic_constants_GPa": {"C11": 97.6, "C12": 24.7, "C13": 21.5, "C22": 98.8, "C23": 36.6, "C33": 58.5, "C44": 21.0, "C55": 36.4, "C66": 30.9, "C15": -2.0, "C25": 7.7, "C35": 0.7, "C46": 0.6}, "density_g_per_cm3": 2.7, "hydrostatic_bulk_modulus_GPa": 44.0, "bulk_modulus_bounds_GPa": [44.0, 46.7], "shear_modulus_bounds_GPa": [26.4, 29.1], "universal_anisotropy_index": 0.59, "bulk_over_shear_modulus": 1.63, "young_moduli_along_x_y_z_GPa": [87.7, 72.9, 43.2], "linear_compressibilities_along_x_y_z_per_TPa": [6.53, 4.03, 12.2], "longitudinal_sound_speed_km_per_s": 5.52, "transverse_sound_speed_km_per_s": 3.21, "mean_sound_speed_km_per_s": 3.56, "debye_temperature_K": 444, "minimum_lattice_thermal_conductivity_W_per_m_K": 1.2}, "structure": {"cell": {"a": 4.842, "b": 13.576, "c": 7.419, "beta": 91.31}, "sites": [["K", "4e", 0.2001, 0.2009, 0.2868], ["Na", "4e", 0.277, 0.5939, 0.9749], ["Si", "4e", 0.1951, 0.0488, 0.7824], ["Si", "4e", 0.2983, 0.6305, 0.5138], ["O", "4e", 0.1297, 0.5694, 0.6683], ["O", "4e", 0.2197, 0.7416, 0.4913], ["O", "4e", 0.2495, 0.0743, 0.5793], ["O", "4e", 0.2518, 0.5695, 0.3213], ["O", "4e", 0.3731, 0.1146, 0.9305]], "relaxed_in": "r²SCAN", "starting_structure": "a measured one from the Crystallography Open Database"}, "ground_state": {"method": "r²SCAN", "program": "dft", "energy_above_hull_meV_per_atom": 0, "magnetic_order": "none"}, "run_times": {"this_property": ["r²SCAN relaxation in a fixed cell for the elastic constants, 9 runs (36 atoms, 40 k-points): from 20 s (4 steps) to 39 s (6 steps) on 16 vCPUs (AMD EPYC), summing to 4.5 min."]}}